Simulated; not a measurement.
{"formula": "Pd2US4", "space_group": "I4_1/a", "property": "magnetic ground state among collinear orders", "method": {"name": "r²SCAN", "program": "dft", "known_error": "On compounds of Ce, Yb and the actinides in our tests, it told rightly whether a magnet has a net moment or is an antiferromagnet in 29 of 41, and gave moments to 30 of 43 that have no magnetic order."}, "notes": ["The moments are spins alone, and a site's is that within a sphere whose radius is about 0.4 of its atom's shortest bond.", "The values with spin–orbit coupling rest on a further run, with no atom moved and the spins started along c. All the others leave it out.", "A partly filled 5f shell has several states in r²SCAN, and a calculation can end in one that is up to 0.1 eV per atom above the lowest, with another gap and another ranking of the magnetic orders.", "The moments on uranium are the spins alone, without the orbital moment, which opposes the spin and is usually as large or larger. The real moments on uranium, and their order, may be quite different, or they may vanish.", "r²SCAN puts the filled 5f levels of uranium too high and the empty ones too low, so the real gap may be much wider than r²SCAN's.", "The ground state's two gaps alone don't show whether spin–orbit coupling has inverted the bands.", "With spin–orbit coupling a gap in r²SCAN is usually too narrow, unless the bands are inverted, so it needn't be nearer the real one than the gap without."], "caution": "Some of these results are doubtful; see the notes after them.", "values": {"magnetic_order": "ferromagnetic", "kind_of_order_is_decided_in_this_method": true, "net_moment_μB_per_formula_unit": 2.0, "magnetisation_T": 0.17, "site_moments_μB": {"U": 1.96, "S": -0.03}, "with_spin_orbit": {"sizes_of_spin_moments_μB": {"U": 1.81}, "net_spin_moment_μB_per_formula_unit": 1.87}, "without_it_on_the_same_k_points": {"sizes_of_spin_moments_μB": {"U": 1.96}, "net_spin_moment_μB_per_formula_unit": 2.0}, "list_of_orders": [{"order": "parallel spins", "energy_meV_per_magnetic_atom": 0}, {"order": "spins opposed in 1/4 of the U–U pairs at 4.51 Å and half at 6.79 Å", "energy_meV_per_magnetic_atom": 2.6}, {"order": "spins opposed in half of the U–U pairs at 4.51 Å and all at 6.79 Å", "energy_meV_per_magnetic_atom": 5.4}, {"order": "spins opposed in half of the U–U pairs at 4.51 Å and half at 6.79 Å", "energy_meV_per_magnetic_atom": 5.5}, {"order": "spins opposed in all of the U–U pairs at 4.51 Å and none at 6.79 Å", "energy_meV_per_magnetic_atom": 10.6}]}, "structure": {"origin_choice": 2, "cell": {"a": 6.792, "c": 11.876}, "sites": [["Pd", "8c", 0, 0, 0], ["U", "4b", 0, 0.25, 0.625], ["S", "16f", 0.1505, 0.0516, 0.8242]], "relaxed_in": "r²SCAN", "starting_structure": "a calculated one from the Materials Project"}, "ground_state": {"method": "r²SCAN", "program": "dft", "energy_above_hull_meV_per_atom": 7}, "notes_on_the_results": {"notes": ["By their coarse meshes of k-points, the list's energies can be several meV off.", "This is the lowest state found from eight collinear starts. The list's distances and energies, per U, are from rougher runs with fewer k-points, on the structure relaxed from parallel spins. With the full k-points, and relaxed only where that promised a gain, the best other state lies 2.4 meV per U higher. The list leaves out further states, from +6.0 up."]}}